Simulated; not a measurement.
{"film": "amorphous Ga–Sn–Zn oxide (Ga:Sn:Zn = 1:2:4)", "defect": "an oxygen vacancy", "series": "Oxygen vacancies in amorphous Ga–Sn–Zn oxide (Ga:Sn:Zn = 1:2:4), from site to site", "method": "Plane-wave PAW DFT in our DFT code, at the one k-point (¼, ¼, ¼) and at the film's own fixed lattice. r²SCAN found the structures, with the middle of a smooth cutoff at 330 eV in the searches and then at 540 eV. HSE06, DD-PBE0 and HISS are single points at those structures, at 510 eV. DD-PBE0 has 1/ε∞ = 0.275 of exact exchange, by the film's calculated ε∞, and HISS is a double range-separated hybrid. An even number of electrons was relaxed without spin, and then tested for a lower magnetic state in r²SCAN, but in the hybrids only at saddles with a narrow gap. \"HSE06, relaxed\" is no single point, but has each structure converged again in HSE06. At each charge DFT relaxed starting structures about the site, and for a full shell that stayed there a learned potential proposed more. The lowest form at the site was taken, which needn't be the lowest in the cell. Where hops were searched, it then settled, step by step, into any lower minimum that it reaches with its electrons kept, either over less than 0.2 eV or, if that minimum is no hop away, by a way no higher than its lowest hop. Values are for the settled form unless they say otherwise. A vacancy lies at that O site of the perfect film which is left over when all O are matched to those by the least movement, so it can move while trapped electrons stay on some of the same metals. An ionised one often settles at another site, and its main level then includes that move. Annealing, which wasn't done, would let an ionised one find lower sites and the glass close up further about it, and so raise its levels. Where no other start held two electrons, some moved metals or an O by 1 to 3 Å to make room for them, and how fast such a form arises is unknown. A formation energy has the Fermi level at the conduction edge, counts O from ½O₂ and H from ½H₂ at rest, and has Kumagai and Oba's correction for a charge's images. A level (q/q′) is the Fermi level at which those charges tie. Levels are counted from the same method's conduction edge in the perfect cell, with its atoms at rest, so a negative one is in the gap and a positive one in the band. That edge is at Γ, from a 2×2×2 mesh. Electrons that spread over more than a quarter of the atoms are the band's, and give no value. Atoms' shares and charges, lengths and harmonic wavenumbers are r²SCAN's. A free energy adds the ideal gas and three modes for each atom that comes or goes, and no other change in the film's vibrations or edges. To see whether the glass itself had relaxed, each full shell's form was undone, with any missing O put back in the best of up to 25 holes. A form one hop away wasn't, and may include such a gain. It's the end of one of the lowest few hops, and others may end lower. A metal counts as bonded to O and to H within 2.35 and 2.2 Å for Ga, 2.6 and 2.35 Å for Sn and 2.5 and 2.25 Å for Zn. A bond to O is broken or made if it passes that by 0.15 Å on both sides. Coordinates are in Å from the O, the vacant site, the H or the middle of two H.", "film's_making": "The film is modelled by 6 cubic and periodic cells of 165 atoms, with no surface and no hydrogen of their own. They're fully oxidised (Ga at +3, Sn at +4, Zn at +2), so no cation dopes them, and they have no carriers. A learned potential cooled each from a melt, at 30 K/ps from 1,900 to 700 K, at no pressure. Its cations began mixed at random, and cells so small can't show whether they would separate. r²SCAN relaxed the cells to zero pressure, though a cube keeps a shear stress, mostly of 1 to 2 GPa, and aged them: it put a vacancy (neutral, and +2) or a proton at each O, or a hydride beside each metal atom, relaxed, undid that and relaxed again, and kept forms that were over 0.04 eV lower with no O–O or metal–metal bond. A wider search can still find lower ones. A sputtered or ALD film isn't made so, and its structure may differ.", "known_errors": "A random sample of defects was repeated, across some tens of amorphous oxides of In or Sn with various other cations. At the same structures, 34 r²SCAN levels differed in VASP by 0.03 eV, and 70 formation energies by 0.05 (root mean squares; 2 and 4% of the gap). From each method's conduction edge, 136 levels lay on average 0.53 eV higher in r²SCAN than in the RPA with G₀W₀'s edge, and 0.38 higher in HSE06 (20 and 14% of G₀W₀'s gap). DD-PBE0's and HISS's differed from the RPA's by 2 and 4% of it (root mean squares), though their gaps are 19 and 23% wider. None of those was a one-electron level, or that of a hydroxyl's own search. The following tests are of the same methods in amorphous In–Ga–Zn oxides, and not in this film. At 34 sites r²SCAN's search was repeated with twice the effort and another seed. Of their 60 forms, 49 kept their energy within 0.05 eV. Seven came out lower, by up to 0.4 eV (about 30% of r²SCAN's gap), and four higher, by up to 0.75. Forms in five compositions were relaxed again in cells eight times as large, in r²SCAN at the lower cutoff and with no new search. Some bare vacancies then gave their electrons to the band, and fell by 0.4 to 1.5 eV (30% of r²SCAN's gap or more), so the small cell can hold forms that a film wouldn't. They were all three neutral ones whose filled level lay within 0.3 eV of the conduction edge, three of 13 from there to 0.7, and seven of nine at +1 within 0.6, but none of 13 deeper forms. With electrons kept at the defect, 39 levels moved by 0.05 eV (root mean square; 4% of that gap), and 81 formation energies by 0.06, but 20 others, in which more than five atoms move over 0.5 Å, by 0.18 (15%). Where the ionised vacancy barely stays at its site, how far it settles depends on the search. ", "lab_check": "Nothing that this method gives for defects in this film has been checked against measurements. Against six measured amorphous oxides with Sn or Mg, HSE06's gaps were on average 31% too narrow, and HISS's and DD-PBE0's 12 and 15% off (root mean squares). What follows is of the same method in oxides of In, Ga and Zn alone. We found no measured thermodynamic level or formation energy of this defect in an amorphous film, so those and their trends with composition are unchecked. In crystalline ZnO, each method makes the vacancy deep, with no stable +1 charge, as is observed. Its filled level's depth there was 32% (1.0 eV) less than its absorption peak's energy in HSE06, which misses our bar of 0.8 eV, and 9 to 11% less in DD-PBE0 and HISS. With no bar set, 53 neutral vacancies' filled levels in amorphous InGaZnO₄ were compared with the mean optical depths of states in two sorts of transistor, which were put down to vacancies only by comparison with DFT. On average HSE06's were 17 and 31% too shallow, DD-PBE0's 36 and 13% too deep, and HISS's within 15%. HSE06's gap of amorphous InGaZnO₄ is 21% under measured ones, and DD-PBE0's and HISS's are 8 to 9% over.", "cell": {"atoms": "Ga10 Sn20 Zn40 O95", "side_Å": 12.71, "film's_density_g/cm³": 5.86}, "site": "cell 4, site 130 (Ga2Sn), an O that was chosen at random, apart from its cell's others", "that_O_in_the_perfect_film": {"its_metals_(and_how_many_O_each_has)": "Ga at 1.89 Å (5 O), Ga at 1.92 Å (5 O), Sn at 2.13 Å (6 O)", "Bader_charge_e": -1.32, "electron's_potential_energy_over_the_mean_at_O_eV": -0.63, "atoms_within_3.5_Å_xyz": "O 0.00 0.00 0.00; Ga -1.16 1.44 0.41; Ga 0.13 -1.91 0.20; Sn 2.01 0.46 -0.54; O 2.27 -1.41 0.24; O -1.90 -2.15 -0.17; O 1.38 2.43 -0.79; O -2.85 0.61 -0.26; Ga -2.62 -0.87 -1.28; O 1.85 -0.30 -2.42; O -0.17 2.64 1.60; O -1.33 2.73 -0.95; O 1.25 -0.20 2.93; Zn 0.34 -1.50 -2.80; O 0.21 -2.68 1.84; O 2.68 1.39 1.23; O 0.63 -2.90 -1.36; O -1.51 -0.96 -2.76"}, "cell's_gap_eV": {"r²SCAN": 1.39, "HSE06": 2.55, "DD-PBE0": 3.5, "HISS": 3.46, "HSE06, relaxed": 2.63}, "calculated_static_permittivity_in_the_correction": 13.1, "charges": [{"charge": "+2", "starting_structures": "25, of which 25 went to another place or bonding", "has_settled_at_another_O_site": {"its_metals_(and_how_many_O_each_has)": "Zn at 1.93 Å (5 O), Zn at 2.02 Å (4 O), Sn at 2.03 Å (6 O), Zn at 2.24 Å (5 O)", "Bader_charge_e": -1.29, "electron's_potential_energy_over_the_mean_at_O_eV": 0.28}, "from_the_chosen_site_Å": 4.87, "film's_change": {"furthest_move": "O by 2.58 Å", "move_over_0.5_Å": "4 O and 3 Zn", "bonds_broken": "5 Zn–O", "bonds_made": "1 Ga–O, 1 Sn–O and 4 Zn–O"}, "atoms_within_3.5_Å_xyz": "O -1.18 -0.03 -0.80; O 0.17 1.41 1.23; Zn -1.40 0.22 1.30; Sn 0.19 1.80 -0.77; O 2.05 0.88 -0.76; Zn -0.38 -1.46 -1.85; Zn 2.44 -0.87 -0.02; O 1.78 -1.58 1.64; O 0.30 -2.82 -0.58; O -1.11 -1.49 2.25; O -1.88 2.32 -0.08; Sn 0.14 -2.77 1.44; O 1.05 -0.79 -2.94; O -0.82 2.02 -2.53; Sn -2.59 1.25 -1.75", "formation_energy_eV": {"r²SCAN": 2.16, "HSE06": 2.35, "DD-PBE0": 3.19, "HISS": 3.32, "HSE06, relaxed": 2.45}, "of_which_the_images'_correction_in_r²SCAN_eV": 0.31}, {"charge": "+1", "starting_structures": "3, of which 3 gave electrons to the conduction band", "no_form": "r²SCAN found none here, and the hybrids weren't tried."}, {"charge": "0", "starting_structures": "39, of which 9 gave electrons to the conduction band", "trapped_electrons": {"of_the_highest_filled_level": "Ga with 4 O has 25% (and gains 0.76 e), Sn with 5 O has 11% (and gains 0.47 e)", "closest_of_those_metals": "Ga–Sn at 3.03 Å, against 3.45 in the perfect film"}, "film's_change": {"furthest_move": "Ga by 1.18 Å", "move_over_0.5_Å": "1 Ga and 2 Zn", "bonds_broken": "1 Ga–O and 2 Zn–O", "bonds_made": "1 Ga–O and 2 Zn–O"}, "atoms_within_3.5_Å_xyz": "Ga -0.98 1.50 0.35; Sn 1.78 0.50 -0.42; O 2.39 -1.27 0.31; O -2.80 0.76 -0.37; O 1.78 -0.26 -2.35; O -2.14 -2.05 -0.08; Ga -0.47 -2.95 0.11; O 1.36 2.63 -0.76; Ga -2.69 -0.79 -1.32; O 1.20 -0.20 2.85; Zn 0.34 -1.53 -2.71; O -0.18 2.82 1.62; O 0.65 -2.90 -1.35; O 2.64 1.50 1.28; O -1.54 -1.01 -2.74; O 0.15 -2.79 1.80", "trapped_electrons'_Kohn–Sham_level_eV": {"r²SCAN": -0.88, "HSE06": -1.51, "DD-PBE0": -2.37, "HISS": -2.09, "HSE06, relaxed": -1.56}, "formation_energy_eV": {"r²SCAN": 4.72, "HSE06": 4.62, "DD-PBE0": 4.69, "HISS": 5.15, "HSE06, relaxed": 4.62}, "a_lower_form_one_hop_away": {"hop": "the vacancy moves", "barrier_in_r²SCAN_eV": 0.77, "formation_energy_eV": {"r²SCAN": 4.59, "HSE06": 4.39, "DD-PBE0": 4.42, "HISS": 4.65, "HSE06, relaxed": 4.39}}}], "level_(+2/0)_from_the_conduction_edge_eV": {"r²SCAN": 1.28, "HSE06": 1.13, "DD-PBE0": 0.75, "HISS": 0.92, "HSE06, relaxed": 1.08}, "that_level_with_the_lower_forms_one_hop_away_eV": {"r²SCAN": 1.22, "HSE06": 1.02, "DD-PBE0": 0.62, "HISS": 0.66, "HSE06, relaxed": 0.97}, "stable_charge_at_the_conduction_edge,_before_any_hop": {"r²SCAN": "+2", "HSE06": "+2", "DD-PBE0": "+2", "HISS": "+2", "HSE06, relaxed": "+2"}, "those_methods_agree_on_it": true, "repeats": [{"method": "Exact exchange with RPA correlation in our DFT code, on r²SCAN's orbitals, with a screening cutoff of 200 eV and at the same k-point and structures. The program warns of so coarse a mesh, but in one InGaZnO₄ cell a 2×2×2 one moved a level and two barriers by under 0.01 eV (about 1% of a barrier). The gap and the edge are G₀W₀'s, on r²SCAN, with a 2×2×2 mesh and a screening cutoff of 100 eV, and the images' correction is r²SCAN's.", "cell's_gap_eV": 2.99, "level_(+2/0)_from_the_conduction_edge_eV": 0.73}], "notes": ["At charge 0, the film doesn't go back once the defect is undone, but in r²SCAN stays 0.14 eV over where it began."], "note_on_the_runs": "A run of rough relaxations has up to four, with the time of all and the steps of the longest.", "run_times": ["rough r²SCAN relaxations of a search, in our DFT code, 35 runs (164 to 165 atoms): 110 to 3,484 s each on 4 vCPUs (AMD EPYC, Intel Xeon).", "relaxations with a learned potential, and not DFT (164 atoms): 7 s on one shared H100.", "r²SCAN relaxation and single point, in our DFT code, 4 runs (164 to 165 atoms): 219 to 226 s each on 8 vCPUs (AMD EPYC, Intel Xeon).", "single points in HSE06, DD-PBE0, HISS, with the search for lower states, in our DFT code, 3 runs (164 to 165 atoms): 736 to 1,374 s each on 16 vCPUs (AMD EPYC, Intel Xeon).", "HSE06 relaxation and single point, in our DFT code, 3 runs (164 to 165 atoms): 377 to 726 s each on 16 vCPUs (AMD EPYC, Intel Xeon).", "the molecule O₂ in each method, in our DFT code (2 atoms): 256 s on 8 vCPUs (AMD EPYC).", "r²SCAN force constants by finite differences, in our DFT code (165 atoms): 345 s on 8 vCPUs (Intel Xeon).", "single point with r²SCAN, then GW, in our DFT code (165 atoms): 44 s on one H100.", "single point with r²SCAN, then the RPA, in our DFT code, 2 runs (164 atoms): 86 s each on one H100.", "single points in r²SCAN, HSE06, DD-PBE0, HISS, with the search for lower states, in our DFT code (165 atoms): 2,492 s on 32 vCPUs (AMD EPYC).", "single points in HSE06, with the search for lower states, in our DFT code (165 atoms): 40 s on one H100."]}